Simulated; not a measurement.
{"formula": "Y4CuAg", "space_group": "P4/mmm", "property": "a calculation that gave no result", "of": {"calculation": "magnetocrystalline anisotropy", "settings": {"functional": "r2SCAN", "self-consistent": false}}, "method": {"name": "magnetocrystalline anisotropy, for the crystal as relaxed in r²SCAN", "program": "dft"}, "notes": ["The remaining notes are on the crystal's structure and ground state.", "r²SCAN can give a metal moments that are too large, or that the real one lacks, and can choose the wrong order."], "structure": {"cell": {"a": 3.555, "c": 12.416}, "sites": [["Y", "2g", 0, 0, 0.35], ["Y", "2h", 0.5, 0.5, 0.1353], ["Cu", "1a", 0, 0, 0], ["Ag", "1d", 0.5, 0.5, 0.5]], "relaxed_in": "r²SCAN", "starting_structure": "a calculated one from the Alexandria database"}, "ground_state": {"method": "r²SCAN", "program": "dft", "energy_above_hull_meV_per_atom": 46, "magnetic_order": "antiferromagnetic"}, "notes_on_the_results": {"notes": ["The anisotropy is not settled, since the spins' response to spin–orbit coupling could not be solved."]}, "run_times": {"this_calculation": ["r²SCAN single point with force-theorem magnetic anisotropy, stopped by an error (6 atoms, 363 k-points, spin-polarised): 35 s on 16 vCPUs (AMD EPYC)."]}}